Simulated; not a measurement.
{"material": "amorphous Ge₂Sm₂O₇ on GaN", "family": "amorphous insulators on GaN and silicon carbide", "design": {"channel": "GaN", "host": "Sm", "guest": "Ge", "share": 0.5, "nitrogen": 0}, "what": "band alignment of amorphous Ge₂Sm₂O₇ on GaN(0001)", "method": "The line-up is the mean of 10 stacks in r²SCAN, and the insulator's edges are the median of 6 vibrating cells in dielectric-dependent PBE0. All were quenched with the learned potential PET-MAD. The channel's edges are HSE06's, with spin–orbit coupling. The code is our DFT code, but for the channel's lattice and spin–orbit shift and the permittivity, which are VASP's. The interfaces are abrupt, with no interlayer. A stack has a gap if r²SCAN gives it over 0.3 eV at its one k-point. The others are averaged in, and the barriers are unsound if they are the majority. The optical permittivity is from r²SCAN in VASP.", "check_against_measurements": {"summary": "Barriers for holes were compared with 18 photoemission values from three groups, mostly of simple oxides on GaN. A change of insulator within one group's values was 0.63 eV off, against 1.03 eV for predicting no change, but among the metal oxides alone it was hardly better than predicting no change. Barriers for electrons failed the same check (1.6 eV off, no better than no change), and oxynitrides, the interface's own dipole and the other properties are unchecked.", "properties": {"barrier for holes": {"bar": "missed, with an error in a change of 0.63 eV, where 0.5 was allowed and predicting no change gives 1.03", "least_change_taken_as_resolved": "0.65 eV"}}, "failed": {"barrier for electrons": "an error in a change of 1.63 eV, against a bar of 0.50 and 1.60 for predicting no change"}}, "known_limit": "Against 12 measured cases on GaN and SiC, ten of this method's conduction edges were within about 0.8 eV, as often high as low. MgO's was about 3 eV too low, and that of an oxide of Al and Ti 1.5 eV too high. So a change in the barrier for electrons between insulators was no better than predicting none. Where our DFT code holds a lanthanide's 4f shell in the core, it uses pslibrary's PAW files with an added f projector. That projector was set by agreement with VASP, so a repeat in VASP isn't wholly independent.", "caveats": ["The learned potential treated Sm as Y. DFT has Sm with its 4f shell in the core, so the edges leave out any 4f levels.", "By our own rule, a cell is partly crystallised if its cations' strongest Bragg peak is over half a perfect crystal's. Glassy ones have 0.15 to 0.4 of it, and some lie between.", "The hybrid's gaps of these glasses can miss those of real films by about 2 eV either way. Silica's is 9.9 eV against a measured 8.9 (Afanas'ev and Stesmans, 2000), and MgO's barriers on GaN are 2.3 eV for holes and 0.1 for electrons, against a measured 1.2 and 2.8 (Supardan and colleagues, 2019)."], "percent_of_stacks_with_a_gap": 100.0, "channel_gap_ev": 3.154, "values": {"electron_barrier_ev": 1.6, "hole_barrier_ev": 1.03, "insulator_gap_ev": 5.785, "density_g_cm3": 5.545, "optical_permittivity": 3.304}, "standard_errors_of_sampling": {"electron_barrier_ev": 0.13, "hole_barrier_ev": 0.129, "insulator_gap_ev": 0.08, "density_g_cm3": 0.07, "optical_permittivity": 0.041}, "partly_crystallised_but_counted_with_the_rest": {"stacks": "0 of 10", "cells_of_the_glass": "0 of 6"}, "definitions": "The barrier for holes is the channel's valence edge less the insulator's, and that for electrons is the insulator's conduction edge less the channel's. By our own rule, the glass's valence edge passes over one filled level for every 20 anions, which in oxides usually puts it 0.2 to 0.7 eV under the highest, and with nitrogen can put it further. Its conduction edge passes over up to as many empty levels that are spread over fewer than ten atoms.", "run_times": ["r²SCAN and HSE06 on the channel's crystal in our DFT code (4 atoms): 11 s on 16 vCPUs (Intel Xeon).", "melt, quench and vibrations of the glass with PET-MAD, 6 runs (99 atoms): 1,603 to 1,769 s each on 4 vCPUs (AMD EPYC).", "r²SCAN relaxation of the glass in our DFT code, 6 runs (99 atoms): 178 to 341 s each on 16 vCPUs (AMD EPYC, Intel Xeon).", "levels of the glass in our DFT code, once with HSE06 and twice with dielectric-dependent PBE0, 6 runs (99 atoms): 287 to 642 s each on 16 vCPUs (AMD EPYC, Intel Xeon).", "melt and quench of the insulator on the channel with PET-MAD, 10 runs (287 atoms): 807 to 1,542 s each on 16 vCPUs (AMD EPYC, Intel Xeon).", "r²SCAN relaxation of the stack in our DFT code, 10 runs (377 atoms): 390 to 853 s each on 16 vCPUs (AMD EPYC, Intel Xeon)."]}